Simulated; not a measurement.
{"property": "the formation energy and dipole of a step, from a vicinal face", "crystal": "fcc Cu", "terrace": "(110)", "step": "the step along [1-12]", "vicinal_face": "(5 3 -1)", "PBEsol_sizes_ang": {"terraces' width": 4.12, "step's period": 4.37, "step's height": 1.26}, "series": ["The step along [1-12] on Cu(110), by the terraces' width", "The step along [1-12] between (110) terraces, on the (5 3 -1) faces of fcc crystals, by the crystal"], "method": "Plane-wave PAW DFT in VASP 6.6.1, in r²SCAN+rVV10, PBEsol, RPBE and LDA, with the dataset Cu (made for PBE), a cutoff of 400 eV and 0.3 eV of first-order Methfessel–Paxton smearing, from which the energies are extrapolated to none. In rVV10, b is 11.95. PBEsol relaxed the atoms, keeping their symmetry, until no force passed 0.006 eV/Å, with rough real-space projectors and 45 k-points in the whole zone. Each method's energy is a single point on that structure, stretched to the method's own bulk lattice, on 200 k-points in PBEsol and as dense a mesh in the others. Each slab's energy includes a small correction for the truncation of its Ewald sum. The runs have no spin. There is no spin–orbit, zero-point or thermal term. No reconstruction was tried, though some real faces and edges have one.", "definitions": "A vicinal face is a regular staircase of terraces and steps, each one layer high. The step's energy is the face's energy less that of its terraces, for each period or length of step, so it includes the steps' interaction at this spacing. The terraces' part is read from a straight line through the energies of relaxed flat slabs of 6 to 21 layers, whose single points have 1188 k-points, at as many Cu atoms for the area projected on the terrace. That fit, and the mean that gives the terrace's work function, weight the thicker slabs more. The dipole is the fall in the work function from the flat terrace's, times the face's area for each period of step and the vacuum's permittivity, and is positive with its positive end outward. Each slab was cut from the bulk crystal with a centre of inversion, so that its two faces are alike, and no atom is held. Lengths are in Å, and atoms are listed from the outermost in. Neighbours are those within 3.03 Å as cut. An atom's move and the mean change in its distances to them are from the slab as cut. Its d centre is the mean energy of its filled d states, relative to the Fermi level.", "known_errors": "This method missed our check against 13 measured step energies, some of which are free energies at high temperature. r²SCAN+rVV10's median error was 17% (PBEsol 11%, LDA 14%, RPBE 41%), within our mark of 20%, but only 61% of clearly different pairs came in the right order, where we asked for 80%. Its eight values on Cu, Ag, Pt and Pb were all within 20%, and two on TiN(100) within 31%. On Nb(110) it was five times the measured value, whose surface probably held oxygen. Its dipoles were 28% under the measured one on Cu(111), and 76% under on Pt(111). In PBEsol tests, steps' energies on Cu(111), Cu(100), Ru(0001), Mo(110) and Ir(111) stayed within ±1.5% in slabs 16 to 24 Å thick. Al's were up to 17% higher at 18 Å than at 24 Å with a denser k-mesh and wider smearing, and their dipoles were up to 3.5 times as large, or of the other sign. From 24 to 36 Å, four of Al's then stayed within ±3%, though their dipoles still moved by 10 to 28%. One on Ir(110) varied by ±9% from 18 to 30 Å, one on Pb(100) by ±10% from 18 to 24 Å, and one on Pb(111) by ±13% from 18 to 36 Å. On wide terraces of Cu and Ag, a k-mesh 1.7 times as dense each way moved them by 1 to 3%. Relaxing in each method moved those on Cu, Ru, Mo and TiN(100) by at most 0.5%. None of 13 steps found a lower structure when shaken in a cell twice as long.", "step_energy_meV_per_period": {"r²SCAN+rVV10": 187, "PBEsol": 172, "RPBE": 125, "LDA": 184}, "step_energy_meV_per_ang": {"r²SCAN+rVV10": 42.7, "PBEsol": 39.4, "RPBE": 27.9, "LDA": 42.7}, "agreement": "The methods agree on its sign, and their range is 37% of their mean.", "changes_in_PBEsol's_energy_per_period_in_numerical_checks": {"a slab about 13 Å thick in place of 18": "-1 meV (0%)", "a k-mesh about 1.25 times as coarse each way": "+0 meV (0%)", "the two flat slabs of the nearest thicknesses in place of the line through all": "-1 meV (1%)"}, "vicinal_face's_surface_energy_J_per_m2": {"r²SCAN+rVV10": 2.156, "PBEsol": 1.953, "RPBE": 1.344, "LDA": 2.146}, "vicinal_face's_work_function_eV": {"r²SCAN+rVV10": 4.44, "PBEsol": 4.46, "RPBE": 4.17, "LDA": 4.72}, "step_dipole_debye_per_period": {"r²SCAN+rVV10": 0.013, "PBEsol": 0.014, "RPBE": 0.011, "LDA": 0.015}, "change_in_PBEsol's_dipole_on_the_thinner_slab": "-0.011 debye", "in_PBEsol": {"missing_neighbours_per_period_beyond_the_terraces'": 1.0, "estimate_from_the_terrace's_energy_and_square_roots_of_neighbour_counts_meV_per_period": 185, "fall_in_the_step's_energy_by_relaxation_meV_per_period": 12, "slab": {"face": "(5 3 -1)", "atoms": {"Cu": 29}, "thickness_in_the_terrace's_layers": 14.5, "cell_ang": [[4.372, 0.0, 0.0], [0.729, 4.311, 0.0], [0.0, 0.0, 28.9]], "upper_face's_atoms_that_lack_neighbours": ["Cu at 2.91 1.73 22.75; 6 neighbours; moved by -0.01 +0.01 -0.15; bonds -2.8%; d centre -2.30 eV", "Cu at 2.20 4.07 22.24; 8 neighbours; moved by +0.01 +0.00 -0.05; bonds -1.2%; d centre -2.47 eV", "Cu at 0.73 2.10 21.71; 10 neighbours; moved by +0.00 +0.00 +0.02; bonds -0.5%; d centre -2.70 eV", "Cu at 3.67 0.10 21.12; 11 neighbours; moved by +0.02 -0.02 +0.03; bonds -0.3%; d centre -2.81 eV"]}}, "terrace's_surface_energy_J_per_m2": {"r²SCAN+rVV10": 2.089, "PBEsol": 1.889, "RPBE": 1.301, "LDA": 2.076}, "terrace's_work_function_eV": {"r²SCAN+rVV10": 4.46, "PBEsol": 4.49, "RPBE": 4.19, "LDA": 4.75}, "bulk_lattices_ang": {"r²SCAN+rVV10": {"a": 3.571}, "PBEsol": {"a": 3.57}, "RPBE": {"a": 3.677}, "LDA": {"a": 3.528}}, "doubts": ["Some of these results are doubtful; see the notes after them."], "notes_on_the_results": {"doubts": ["The thinner slab moves PBEsol's dipole of 0.014 debye by 0.011, so the dipoles are only rough."]}, "run_times": ["r²SCAN+rVV10 fit of a bulk lattice, in VASP (1 atoms): 269 s on 16 vCPUs (AMD EPYC).", "PBEsol fit of a bulk lattice, in VASP (1 atoms): 50 s on 16 vCPUs (AMD EPYC).", "RPBE fit of a bulk lattice, in VASP (1 atoms): 55 s on 16 vCPUs (AMD EPYC).", "LDA fit of a bulk lattice, in VASP (1 atoms): 34 s on 16 vCPUs (AMD EPYC).", "PBEsol relaxation of a slab, in VASP, 18 runs (6 to 29 atoms): 163 to 4,644 s each on 16 vCPUs (AMD EPYC, Intel Xeon).", "r²SCAN+rVV10 single point of a slab, in VASP, 17 runs (6 to 29 atoms): 449 to 6,223 s each on 16 vCPUs (AMD EPYC, Intel Xeon).", "PBEsol single point of a slab, in VASP, 19 runs (6 to 29 atoms): 169 to 3,478 s each on 16 vCPUs (AMD EPYC, Intel Xeon).", "RPBE single point of a slab, in VASP, 17 runs (6 to 29 atoms): 142 to 3,280 s each on 16 vCPUs (AMD EPYC, Intel Xeon).", "LDA single point of a slab, in VASP, 17 runs (6 to 29 atoms): 107 to 4,640 s each on 16 vCPUs (AMD EPYC, Intel Xeon)."]}